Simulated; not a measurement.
{"title": "PH₃(g) + CH₃* → PH₂* + CH₄(g), at a surface Ga atom on GaAs(110)", "sort": "exchange with a surface group", "process": "epitaxy on GaAs from the vapour, or its doping, pretreatment or contamination", "equation": "PH₃(g) + CH₃* → PH₂* + CH₄(g)", "surface": "GaAs(110): unreconstructed, and the face of cleavage rather than the usual one of growth. It is clean but for the reacting site. The site is two bonded surface atoms (Ga and As), of which the first bears CH₃ and the second H. The step takes place at the first of those two atoms. In the equation, * marks a group on the surface.", "molecules": ["phosphine"], "series": [{"series": "exchange with a surface group, as the reaction changes (crystal: GaAs; face: (110); cover of the other sites: none; other atom's group: H; at a surface Ga atom)", "what_changes": "the reaction", "here": "PH₃(g) + CH₃* → PH₂* + CH₄(g)"}, {"series": "exchange with a surface group, as the crystal changes (reaction: PH₃(g) + CH₃* → PH₂* + CH₄(g); face: (110); cover of the other sites: none; other atom's group: H)", "what_changes": "the crystal", "here": "GaAs, at a surface Ga atom"}, {"series": "exchange with a surface group, as the face changes (reaction: PH₃(g) + CH₃* → PH₂* + CH₄(g); crystal: GaAs; cover of the other sites: none; other atom's group: H; at a surface Ga atom)", "what_changes": "the face", "here": "(110)"}], "method": {"slab": "The slab has 5 atomic layers, and was built at the bulk's r²SCAN+rVV10 lattice constants. Its lowest layer is held, as is the underside's ending of H. The top's reconstruction and cover were chosen, and weren't tested against others. For this record DFT relaxed all but the 24 held atoms of the slab's 77 (Ga₃₀As₃₀CH₁₆), in a periodic cell of 11.98 by 11.30 Å at 90° (1.35 nm²) that is 25 Å high.", "dft": "Plane-wave PAW DFT in our DFT code, with a cutoff of 510 eV (around which the plane waves fade out), a 2×2 mesh of k-points shifted from Γ by 0.5 and 0.5 of a step, Gaussian smearing of 0.02 eV and a dipole correction. Each gas is one molecule in a box, at the same cutoff. Structures were converged on r²SCAN+rVV10's own forces, to 0.03 eV/Å unless a doubt says otherwise, by our optimiser, in which a learned potential only chooses the next point. Each energy is then a single point with a search for lower electronic states, magnetic ones included. The values in HSE06-D3(BJ), rev-vdW-DF2, RPBE and ωB97M-V are such single points on r²SCAN+rVV10's structures, and not those methods' own minima or saddles. RPBE has no dispersion term, so can put a state that dispersion binds, as it does a large adsorbed molecule, far too high.", "search": "Paths were searched with the potential PET-MAD (PET-MAD-S 1.6, learned from r²SCAN without spin), with D3(BJ) added. From 1 choice of reacting atoms it relaxed 112 poses with the bonds half made, tried to climb from 16 of them to saddles, and drove the bonds from 10 other starts, and found 10 paths, repeats included. 2 of the lowest paths were then tried in DFT. The record gives one that runs downhill from the gas if there is one, and otherwise the lowest, preferring those without side reactions. Each saddle has a negative curvature in DFT, and was followed down on both sides. A lower path, or another reaction altogether, may exist. Any barrier between the gas and the path's start wasn't searched for in DFT.", "zero_point_terms": "They are harmonic, from the vibrations of 13 atoms at and around the reacting bonds, with all the others held. Each is for r²SCAN+rVV10's own states, and needn't suit a method whose value is between others.", "warnings": "The optimiser's points go through the program's interface for dynamics, which can warn of a trajectory's energy whenever the search jumps to an unrelated structure. A real change of electronic state at a given structure shows against its single point, and is then listed as a doubt."}, "known_errors": ["This sort of step hasn't been checked against measurements. Where 17 of our saddles' energies from the gas were set against experiments, mostly for small molecules on silicon and metals, r²SCAN+rVV10 was off by 0.38 eV on average (70% of their mean size), and too low in 16. On the same structures the error was 0.30 eV (55%) in rev-vdW-DF2, 0.28 eV (51%) in RPBE.", "In 94 random steps of this kind, a second search with two to four times the tries found a path more than 0.1 eV lower, or one with no barrier, in 6, where barriers averaged 1.0 eV. Six slower ones hadn't ended, and neither search can find a mechanism that wasn't among its routes.", "On our structures, mostly of non-metals, VASP's single points repeated 133 of r²SCAN+rVV10's barriers to 0.008 eV on average (1% of their mean size), and 159 reaction energies to 0.012 eV (1%). A finer k-mesh moved such values by under 0.01 eV on average (under 1%), and by 0.17 eV at most.", "Energies are electronic ones, extrapolated to no smearing, with no zero-point, thermal or entropy terms and no spin–orbit coupling. They hold for this slab and coverage, and the slab's size wasn't varied for this case."], "reacting_bonds": {"site_and_mechanism": "the molecule's H atom bonds to the surface group's C atom, and the rest of the molecule stays on the surface", "bonds_to_form": ["H79–C74"], "bonds_to_break": ["P78–H79", "Ga5–C74"], "pairs_that_the_search_drew_together": ["P78–Ga5"]}, "outcome": "One saddle was found on the path.", "values": [{"quantity": "barrier", "definition": "The energy of the saddle less that of the path's start.", "eV": {"r²SCAN+rVV10": 1.19, "HSE06-D3(BJ)": 1.23, "rev-vdW-DF2": 1.15, "RPBE": 1.24, "ωB97M-V": 1.43}, "agreement": "The slab's 4 methods with dispersion span 0.28 eV, or 24% of r²SCAN+rVV10's value.", "zero_point_term_to_add_eV": {"r²SCAN+rVV10": -0.09}}, {"quantity": "saddle's energy from the gas", "definition": "The energy of the saddle less that of the reactants apart. It's negative where the saddle lies below the gas's level.", "eV": {"r²SCAN+rVV10": 0.29, "HSE06-D3(BJ)": 0.18, "rev-vdW-DF2": 0.43, "RPBE": 1.03, "ωB97M-V": 0.56}, "agreement": "The slab's 4 methods with dispersion agree on the sign, and span 0.38 eV, or 131% of r²SCAN+rVV10's value. RPBE, without dispersion, has the same sign as r²SCAN+rVV10.", "zero_point_term_to_add_eV": {"r²SCAN+rVV10": -0.01}}, {"quantity": "reverse barrier", "definition": "The energy of the saddle less that of the path's end.", "eV": {"r²SCAN+rVV10": 1.23, "HSE06-D3(BJ)": 1.24, "rev-vdW-DF2": 1.31, "RPBE": 1.52, "ωB97M-V": 1.49}, "agreement": "The slab's 4 methods with dispersion span 0.26 eV, or 21% of r²SCAN+rVV10's value.", "zero_point_term_to_add_eV": {"r²SCAN+rVV10": -0.1}}, {"quantity": "adsorption energy", "definition": "The energy of the path's start less that of the reactants apart. It's negative where the gas binds, before it reacts. Only places near the reacting sites were searched.", "eV": {"r²SCAN+rVV10": -0.9, "HSE06-D3(BJ)": -1.05, "rev-vdW-DF2": -0.72, "RPBE": -0.21, "ωB97M-V": -0.87}, "agreement": "The slab's 4 methods with dispersion agree on the sign, and span 0.33 eV, or 37% of r²SCAN+rVV10's value. RPBE, without dispersion, has the same sign as r²SCAN+rVV10.", "zero_point_term_to_add_eV": {"r²SCAN+rVV10": 0.07}}, {"quantity": "reaction energy", "definition": "The energy of the products apart less that of the reactants apart. It's negative where the step releases energy. The surface after was relaxed from this path's end, and may not be in its lowest form.", "eV": {"r²SCAN+rVV10": -0.71, "HSE06-D3(BJ)": -0.79, "rev-vdW-DF2": -0.71, "RPBE": -0.67, "ωB97M-V": -0.66}, "agreement": "The slab's 4 methods with dispersion agree on the sign, and span 0.13 eV, or 18% of r²SCAN+rVV10's value. RPBE, without dispersion, has the same sign as r²SCAN+rVV10.", "zero_point_term_to_add_eV": {"r²SCAN+rVV10": 0.06}}, {"quantity": "reaction energy before anything leaves", "definition": "The energy of the path's end less that of the reactants apart.", "eV": {"r²SCAN+rVV10": -0.94, "HSE06-D3(BJ)": -1.06, "rev-vdW-DF2": -0.88, "RPBE": -0.49, "ωB97M-V": -0.93}, "agreement": "The slab's 4 methods with dispersion agree on the sign, and span 0.18 eV, or 19% of r²SCAN+rVV10's value. RPBE, without dispersion, has the same sign as r²SCAN+rVV10.", "zero_point_term_to_add_eV": {"r²SCAN+rVV10": 0.09}}, {"quantity": "desorption energy of what leaves", "definition": "The energy of the products apart less that of the path's end. It includes the surface's relaxation afterwards, and no barrier to it was searched for.", "eV": {"r²SCAN+rVV10": 0.23, "HSE06-D3(BJ)": 0.27, "rev-vdW-DF2": 0.17, "RPBE": -0.18, "ωB97M-V": 0.27}, "agreement": "The slab's 4 methods with dispersion agree on the sign, and span 0.10 eV, or 43% of r²SCAN+rVV10's value. RPBE, without dispersion, has the opposite sign to r²SCAN+rVV10.", "zero_point_term_to_add_eV": {"r²SCAN+rVV10": -0.03}}], "rate_constants": {"about": "log₁₀ of rates in s⁻¹ over one saddle at one site, by harmonic transition-state theory. Each takes its method's energies, and r²SCAN+rVV10's quantum vibrations of the atoms that the zero-point terms cover, with those under 50 cm⁻¹ raised to that. The spread is that of the methods with dispersion. It isn't the whole error, since tunnelling, other paths, anharmonic motion and the other atoms' entropy are left out. None is given where a barrier is too low for the theory, or from a molecule that the method binds by under 3kT. They haven't been checked against measurements, and aren't rates of growth or etching.", "tables": [{"of": "From the gas over the saddle. It's for a free site and an ideal gas at 1 Torr, and holds while adsorbed molecules mostly desorb again. None is given where they would mostly fill the site.", "rates": [{"celsius": 400, "log10_per_second": {"r²SCAN+rVV10": -0.6, "HSE06-D3(BJ)": 0.2, "rev-vdW-DF2": -1.7, "RPBE": -6.1, "ωB97M-V": -2.6}, "spread_in_decades": 2.8}, {"celsius": 550, "log10_per_second": {"r²SCAN+rVV10": -0.1, "HSE06-D3(BJ)": 0.6, "rev-vdW-DF2": -1.0, "RPBE": -4.7, "ωB97M-V": -1.8}, "spread_in_decades": 2.4}, {"celsius": 700, "log10_per_second": {"r²SCAN+rVV10": 0.3, "HSE06-D3(BJ)": 0.8, "rev-vdW-DF2": -0.5, "RPBE": -3.6, "ωB97M-V": -1.1}, "spread_in_decades": 1.9}]}, {"of": "From the path's start over the saddle. The molecule can desorb instead, so this doesn't rank gases by how readily they react.", "rates": [{"celsius": 400, "log10_per_second": {"r²SCAN+rVV10": 3.5, "HSE06-D3(BJ)": 3.2, "rev-vdW-DF2": 3.8, "RPBE": null, "ωB97M-V": 1.7}, "spread_in_decades": 2.1}, {"celsius": 550, "log10_per_second": {"r²SCAN+rVV10": 5.0, "HSE06-D3(BJ)": 4.8, "rev-vdW-DF2": 5.2, "RPBE": null, "ωB97M-V": 3.6}, "spread_in_decades": 1.6}, {"celsius": 700, "log10_per_second": {"r²SCAN+rVV10": 6.1, "HSE06-D3(BJ)": 5.9, "rev-vdW-DF2": 6.3, "RPBE": null, "ωB97M-V": 4.8}, "spread_in_decades": 1.5}]}, {"of": "Backwards from the path's end over the saddle. The molecule can desorb instead, so this doesn't rank gases by how readily they react.", "rates": [{"celsius": 400, "log10_per_second": {"r²SCAN+rVV10": 1.6, "HSE06-D3(BJ)": 1.5, "rev-vdW-DF2": null, "RPBE": null, "ωB97M-V": -0.3}}, {"celsius": 550, "log10_per_second": {"r²SCAN+rVV10": null, "HSE06-D3(BJ)": 3.0, "rev-vdW-DF2": null, "RPBE": null, "ωB97M-V": 1.5}}]}]}, "states": {"about": "All of these are r²SCAN+rVV10's, unless a key names another method. An atom's number is its place in the cell, and a bonded neighbour is any atom within about 1.3 times the sum of the covalent radii, which at a saddle can be a mere contact. Energies count from the surface before the step, with any arriving gas far away. An imaginary wavenumber is from DFT's curvature along a direction that the optimiser's model gave, so its size is a lower limit. Stiff vibrations are the harmonic ones above 1300 cm⁻¹, of the atoms around the reacting bonds alone. A slab's gap and edges are those of the whole thin slab at its k-points, surface states and underside included, so they aren't the material's own. Those points omit Γ, so they can overstate even the slab's gap, and serve only to compare states. Where a molecule has no bound empty level, its LUMO is a state of its box. The dipole is the whole cell's, and is positive where its positive end is on top.", "in_order": [{"state": "the surface before the step", "is": "a minimum", "lengths_Å": {"Ga5–C74": 1.97}, "stiff_vibrations_per_cm": [1444, 1447, 2183, 3024, 3112, 3119], "bonded_neighbours_Å": {"Ga5": "C74 1.97, As3 2.45, As17 2.48, As2 2.56", "C74": "H75 1.09, H77 1.09, H76 1.09, Ga5 1.97"}, "bader_charges_e": {"Ga5": 0.94, "C74": -0.4}, "gap_eV": {"r²SCAN+rVV10": 1.79, "HSE06-D3(BJ)": 2.18}, "band_edges_from_the_vacuum_eV": {"r²SCAN+rVV10": {"highest_filled": -5.36, "lowest_empty": -3.57}, "HSE06-D3(BJ)": {"highest_filled": -5.55, "lowest_empty": -3.36}}, "dipole_e_Å": -0.03}, {"state": "the arriving gas", "is": "a molecule of PH₃", "lengths_Å": {"P78–H79": 1.42}, "stiff_vibrations_per_cm": [2395, 2403, 2405], "bonded_neighbours_Å": {"P78": "H79 1.42, H80 1.42, H81 1.42", "H79": "P78 1.42"}, "bader_charges_e": {"P78": 1.52, "H79": -0.51}, "homo_lumo_gap_eV": {"r²SCAN+rVV10": 6.77, "HSE06-D3(BJ)": 6.92}}, {"state": "the path's start", "is": "a minimum", "energy_eV": -0.9, "lengths_Å": {"H79–C74": 3.43, "P78–H79": 1.41, "Ga5–C74": 1.97, "P78–Ga5": 4.73}, "bonded_neighbours_Å": {"Ga5": "C74 1.97, As3 2.45, As17 2.47, As2 2.54", "C74": "H77 1.09, H75 1.09, H76 1.09, Ga5 1.97", "P78": "H81 1.41, H80 1.41, H79 1.41, Ga4 2.47", "H79": "P78 1.41"}, "bader_charges_e": {"Ga5": 0.94, "C74": -0.39, "P78": 1.61, "H79": -0.47, "sum over the atoms from the gas": 0.15}, "gap_eV": {"r²SCAN+rVV10": 1.83, "HSE06-D3(BJ)": 2.23}, "dipole_e_Å": 0.38, "other_bonds_since_the_reactants": "Ga4–P78 formed"}, {"state": "the saddle", "is": "a saddle", "energy_eV": 0.29, "lengths_Å": {"H79–C74": 1.41, "P78–H79": 1.78, "Ga5–C74": 2.18, "P78–Ga5": 3.75}, "angles_deg": {"P78–H79–C74": 160, "Ga5–C74–H79": 77}, "imaginary_wavenumber_per_cm": 1209, "bonded_neighbours_Å": {"Ga5": "C74 2.18, As17 2.44, As3 2.44, As2 2.48", "C74": "H76 1.09, H75 1.09, H77 1.10, Ga5 2.18", "P78": "H81 1.41, H80 1.42, H79 1.78, Ga4 2.37", "H79": "P78 1.78"}, "bader_charges_e": {"Ga5": 0.89, "C74": -0.46, "P78": 0.81, "H79": 0.21}, "gap_eV": {"r²SCAN+rVV10": 1.86, "HSE06-D3(BJ)": 2.26}, "dipole_e_Å": 0.24, "other_bonds_since_the_reactants": "Ga4–P78 formed"}, {"state": "the path's end", "is": "a minimum", "energy_eV": -0.94, "lengths_Å": {"H79–C74": 1.09, "P78–H79": 3.22, "Ga5–C74": 3.09, "P78–Ga5": 5.07}, "bonded_neighbours_Å": {"Ga5": "As3 2.38, As17 2.40, As2 2.44", "C74": "H76 1.09, H75 1.09, H77 1.09, H79 1.09", "P78": "H81 1.42, H80 1.43, Ga4 2.35", "H79": "C74 1.09"}, "bader_charges_e": {"Ga5": 0.73, "C74": -0.03, "P78": 0.72, "H79": -0.01}, "gap_eV": {"r²SCAN+rVV10": 1.79, "HSE06-D3(BJ)": 2.19}, "dipole_e_Å": -0.04, "other_bonds_since_the_reactants": "Ga4–P78 formed"}, {"state": "the surface after the step", "is": "a minimum", "lengths_Å": {"P78–Ga5": 5.08}, "stiff_vibrations_per_cm": [2184, 2349, 2379], "bonded_neighbours_Å": {"Ga5": "As3 2.38, As17 2.39, As2 2.43", "P78": "H81 1.42, H80 1.43, Ga4 2.34"}, "bader_charges_e": {"Ga5": 0.69, "P78": 0.73}, "gap_eV": {"r²SCAN+rVV10": 1.77, "HSE06-D3(BJ)": 2.16}, "band_edges_from_the_vacuum_eV": {"r²SCAN+rVV10": {"highest_filled": -5.46, "lowest_empty": -3.69}, "HSE06-D3(BJ)": {"highest_filled": -5.66, "lowest_empty": -3.49}}, "dipole_e_Å": -0.13, "other_bonds_since_the_reactants": "Ga4–P78 formed"}, {"state": "the leaving gas", "is": "a molecule of CH₄", "lengths_Å": {"H79–C74": 1.09}, "bonded_neighbours_Å": {"C74": "H77 1.09, H76 1.09, H75 1.09, H79 1.09", "H79": "C74 1.09"}, "bader_charges_e": {"C74": 0.02, "H79": 0.0}, "homo_lumo_gap_eV": {"r²SCAN+rVV10": 9.74, "HSE06-D3(BJ)": 10.18}}]}, "structures": {"about": "Positions in Å of the reacting groups and the atoms that hold them, with the vacuum along +z. The slab is periodic in its plane, so two bonded atoms may be printed a cell apart. The minima and saddles are r²SCAN+rVV10's.", "the path's start": "As2 4.03 1.43 15.12; As3 7.98 1.11 15.50; Ga4 1.84 2.56 15.03; Ga5 6.18 2.76 15.38; As17 6.00 4.11 13.32; C74 6.00 3.79 17.06; H75 5.25 4.57 16.96; H76 5.71 3.11 17.87; H77 6.95 4.25 17.31; P78 1.92 3.84 17.14; H79 2.78 4.95 17.28; H80 2.31 3.05 18.23; H81 0.71 4.37 17.62", "the saddle": "As2 3.97 1.34 15.04; As3 7.96 1.14 15.52; Ga4 1.86 2.67 15.18; Ga5 6.07 2.66 15.21; As17 5.98 4.15 13.29; C74 6.08 3.89 17.01; H75 5.80 4.93 17.21; H76 6.15 3.32 17.93; H77 7.12 4.02 16.64; P78 2.95 3.69 17.02; H79 4.71 3.74 16.75; H80 2.76 2.73 18.04; H81 2.34 4.80 17.65", "the path's end": "As2 3.94 1.44 15.12; As3 8.02 1.11 15.51; Ga4 1.78 2.77 15.37; Ga5 6.15 2.43 14.84; As17 5.99 4.20 13.24; C74 5.99 3.94 17.53; H75 5.87 4.65 18.36; H76 5.92 2.92 17.91; H77 6.97 4.11 17.08; P78 2.03 4.00 17.35; H79 5.20 4.15 16.81; H80 2.21 2.79 18.09; H81 0.63 4.00 17.59"}, "run_times": ["relaxations with the learned potential PET-MAD and D3(BJ) (77 atoms): 30 s on 8 vCPUs (AMD EPYC).", "search for the step's paths with the learned potential PET-MAD and D3(BJ) (81 atoms): 1,183 s on 16 vCPUs (AMD EPYC).", "r²SCAN+rVV10 relaxation in our DFT code, with the learned potential PET-MAD choosing the steps, 5 runs (76 to 81 atoms): 45 to 350 s each on 16 vCPUs (AMD EPYC, Intel Xeon).", "r²SCAN+rVV10 single point in our DFT code, with a search for lower electronic states, 8 runs (76 to 81 atoms): 102 to 740 s each on 16 vCPUs (AMD EPYC, Intel Xeon).", "r²SCAN+rVV10 relaxation of a molecule in our DFT code, with the learned potential PET-MAD choosing the steps, 3 runs (4 to 5 atoms): 12 to 23 s each on 8 vCPUs (AMD EPYC).", "r²SCAN+rVV10 single point of a molecule in our DFT code, with a search for lower electronic states, 2 runs (4 to 5 atoms): 16 to 26 s each on 8 vCPUs (AMD EPYC).", "r²SCAN+rVV10 search for saddles and their ends in our DFT code, with the learned potential PET-MAD choosing the steps (81 atoms): 1,168 s on 16 vCPUs (AMD EPYC).", "rev-vdW-DF2 single point of a molecule in our DFT code, with a search for lower electronic states, 2 runs (4 to 5 atoms): 9 to 16 s each on 8 vCPUs (AMD EPYC).", "RPBE single point of a molecule in our DFT code, with a search for lower electronic states, 2 runs (4 to 5 atoms): 6 to 11 s each on 8 vCPUs (AMD EPYC).", "HSE06-D3(BJ) single point of a molecule in our DFT code, with a search for lower electronic states, 2 runs (4 to 5 atoms): 10 to 19 s each on 8 vCPUs (AMD EPYC).", "ωB97M-V single point of a molecule in our DFT code, with a search for lower electronic states, 2 runs (4 to 5 atoms): 29 to 51 s each on 8 vCPUs (AMD EPYC).", "rev-vdW-DF2 single point in our DFT code, with a search for lower electronic states (77 atoms): 73 s on 16 vCPUs (AMD EPYC).", "RPBE single point in our DFT code, with a search for lower electronic states (77 atoms): 69 s on 16 vCPUs (AMD EPYC).", "HSE06-D3(BJ) single point in our DFT code, with a search for lower electronic states (77 atoms): 30 s on one H200.", "ωB97M-V single point in our DFT code, with a search for lower electronic states (77 atoms): 57 s on one H200.", "rev-vdW-DF2 single points on 4 structures in our DFT code, with a search for lower electronic states (81 atoms): 478 s on 16 vCPUs (Intel Xeon).", "RPBE single points on 4 structures in our DFT code, with a search for lower electronic states (81 atoms): 403 s on 16 vCPUs (AMD EPYC).", "HSE06-D3(BJ) single points on 4 structures in our DFT code, with a search for lower electronic states (81 atoms): 135 s on one H100.", "ωB97M-V single points on 4 structures in our DFT code, with a search for lower electronic states (81 atoms): 231 s on one H100.", "r²SCAN+rVV10 force constants by finite differences in our DFT code, 5 runs (76 to 81 atoms): 568 to 2,974 s each on 16 vCPUs (AMD EPYC, Intel Xeon).", "r²SCAN+rVV10 force constants by finite differences in our DFT code, 2 runs (4 to 5 atoms): 36 to 85 s each on 8 vCPUs (AMD EPYC)."]}